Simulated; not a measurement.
{"formula": "C22H20N2O3", "space_group": "P1", "property": "effective masses", "method": {"name": "r²SCAN+rVV10 without spin–orbit coupling or phonons, as the bare bands' conductivity masses, averaged over each edge's carriers at 300 K", "program": "The DFT code and BoltzTraP2 26.3.1"}, "notes": ["A carrier's mass is the harmonic mean over directions.", "The distance to the next band is the least at one k-point, among the states within 0.1 eV of the edge.", "A density-of-states mass gives the effective density of states at 300 K, and can lie under the conductivity mass where a band isn't parabolic.", "Values are capped at 50 mₑ. A heavier mass is only rough, and the interpolation's noise can make it far too light.", "Coordinates of k are in the reciprocal axes of the conventional cell.", "The remaining notes are on the crystal's structure and ground state.", "In a crystal of molecules, the gap in r²SCAN+rVV10 was typically 35 to 45% narrower than by G₀W₀ in our tests."], "structure": {"cell": {"a": 7.235, "b": 7.918, "c": 8.866, "alpha": 65.4, "beta": 71.75, "gamma": 81.04}, "sites": [["C", "1a", 0, 0, 0], ["C", "1a", 0.0124, 0.6313, 0.6363], ["C", "1a", 0.0943, 0.1549, 0.3803], ["C", "1a", 0.1451, 0.4855, 0.2303], ["C", "1a", 0.1785, 0.1107, 0.8876], ["C", "1a", 0.2091, 0.3079, 0.3196], ["C", "1a", 0.2414, 0.2355, 0.9335], ["C", "1a", 0.2836, 0.0886, 0.7353], ["C", "1a", 0.4069, 0.3376, 0.8281], ["C", "1a", 0.4513, 0.1877, 0.6324], ["C", "1a", 0.513, 0.3135, 0.6774], ["C", "1a", 0.6426, 0.7407, 0.7868], ["C", "1a", 0.6641, 0.9335, 0.0141], ["C", "1a", 0.6814, 0.7246, 0.6296], ["C", "1a", 0.7384, 0.7336, 0.0371], ["C", "1a", 0.7892, 0.7077, 0.8681], ["C", "1a", 0.827, 0.0705, 0.9237], ["C", "1a", 0.848, 0.3597, 0.2559], ["C", "1a", 0.8672, 0.6709, 0.5533], ["C", "1a", 0.9138, 0.183, 0.3479], ["C", "1a", 0.9625, 0.5135, 0.1981], ["C", "1a", 0.9742, 0.6511, 0.7922], ["H", "1a", 0.0894, 0.6223, 0.8541], ["H", "1a", 0.1566, 0.5862, 0.5793], ["H", "1a", 0.146, 0.0158, 0.4475], ["H", "1a", 0.1609, 0.2526, 0.0519], ["H", "1a", 0.2339, 0.6038, 0.1865], ["H", "1a", 0.2357, -0.0088, 0.6993], ["H", "1a", 0.351, 0.289, 0.3416], ["H", "1a", 0.4544, 0.4342, 0.8654], ["H", "1a", 0.5351, 0.1645, 0.5176], ["H", "1a", 0.4963, 0.7795, 0.8466], ["H", "1a", 0.5513, 0.9746, 0.9465], ["H", "1a", 0.5662, 0.7527, 0.5673], ["H", "1a", 0.6444, 0.39, 0.5965], ["H", "1a", 0.6195, 0.6431, 0.1307], ["H", "1a", 0.7091, 0.3753, 0.2287], ["H", "1a", 0.7752, 0.2062, 0.9268], ["H", "1a", 0.824, 0.0652, 0.3914], ["H", "1a", 0.8747, 0.0877, 0.7882], ["H", "1a", 0.898, 0.6588, 0.4304], ["H", "1a", 0.9623, -0.0018, 0.1302], ["O", "1a", 0.0529, 0.8139, 0.0087], ["O", "1a", 0.4302, 0.8136, 0.2832], ["O", "1a", 0.5892, 0.0484, 0.2354], ["N", "1a", 0.5531, 0.9316, 0.1931], ["N", "1a", 0.8935, 0.6953, 0.1202]], "relaxed_in": "r²SCAN+rVV10", "starting_structure": "a measured one from the Crystallography Open Database"}, "values": {"electron_mass_mₑ": "over 50", "electron_masses_by_direction_mₑ": {"at 12° from [1−10]": "over 50", "at 15° from c": "over 50", "at 19° from [11−1]": "over 50"}, "electron_density_of_states_mass_mₑ": 21, "effective_density_of_conduction_states_at_300_K_per_cm3": 2.5e+21, "conduction_bottom_at": "zone-boundary point k = (0.5, 0.5, 0)", "distance_to_the_next_conduction_band_eV": 1.56, "hole_mass_mₑ": 43, "hole_masses_by_direction_mₑ": {"at 13° from b": 20, "at 13° from [101]": "over 50", "at 21° from [11−1]": "over 50"}, "hole_density_of_states_mass_mₑ": 18, "effective_density_of_valence_states_at_300_K_per_cm3": 1.9e+21, "valence_top_at": "zone-boundary point k = (0, 0, 0.5)", "distance_to_the_next_valence_band_eV": 0.99}, "ground_state": {"method": "r²SCAN+rVV10", "program": "dft", "energy_above_hull_meV_per_atom": 289, "magnetic_order": "none"}, "notes_on_the_results": {"notes": ["The conduction band comes within 0.02 eV of its bottom at Γ too.", "Electrons, whose edge lies at the zone-boundary point k = (0.5, 0.5, 0): 52 mₑ at 12° from [1−10], 84 at 15° from c and 350 at 19° from [11−1], with a harmonic mean of 88. Their band comes within 0.02 eV of that edge at Γ, where the gap counts as direct. Their density-of-states mass, with all bands and valleys, is 21.4 mₑ. At the edge's own wavevector, the next band lies 1.61 eV higher. Among the states within 0.1 eV of the edge, that vertical distance falls to about 1.56 eV.", "The valence band comes within 0.02 eV of its top at Γ too.", "Holes, whose edge lies at the zone-boundary point k = (0, 0, 0.5): 19.7 mₑ at 13° from b, 87 at 13° from [101] and 130 at 21° from [11−1], with a harmonic mean of 42.9. Their band comes within 0.02 eV of that edge at Γ, where the gap counts as direct. Their density-of-states mass, with all bands and valleys, is 18.0 mₑ. At the edge's own wavevector, the next band lies 1.04 eV lower. Among the states within 0.1 eV of the edge, that vertical distance falls to about 0.99 eV."], "on_the_method": {"known_error": "We have no test on crystals of molecules or on bands as narrow as its electrons' and holes', whose masses depend strongly on the functional, and whose real carriers often hop as small polarons."}}, "run_times": {"this_property": ["r²SCAN+rVV10 single point with band energies, 5 runs (47 atoms, 36 k-points): from 11 s (bands at 1 k-point) to 63 s (bands at 320 k-points) on 16 vCPUs (AMD EPYC), summing to 2.9 min.", "BoltzTraP2, band interpolation and Boltzmann transport (47 atoms, 2 bands, 76 irreducible k-points): 3 s on 4 vCPUs (AMD EPYC).", "Together these used 47 vCPU-minutes."]}}